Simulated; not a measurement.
{"formula": "Sr6Co5O15", "space_group": "C2", "property": "electronic permittivity and Born charges", "method": {"name": "HSE06 perturbation theory, with the ions held, on the structure from r²SCAN+U (U = 2.3 eV on Co), in its magnetic order", "program": "dft", "known_error": "In our tests of HSE06 on 15 magnetic insulators, beside four in which it gave no value or didn't finish, the electronic permittivity was typically 6% from the measured one, and no crystal's mean error was much over 10%, except in two compounds of Eu, whose values were 20 and 51% too high."}, "notes": ["The indices and the reflectance, at normal incidence, hold well below the gap and above the vibrations, and the polarisability is by Clausius and Mossotti's relation. A single permittivity is a mean over directions, and the single index and the reflectance follow from the mean electronic permittivity. The principal indices are listed lowest first, and the birefringence is their spread.", "Tensors have x along a and y in the plane of a and b, and a Born tensor is that of the atom at its site's listed position, with a row for each direction of the field. An element's sites are numbered in the structure's order.", "The structure's stability wasn't tested in HSE06.", "The remaining notes are on the crystal's structure and ground state.", "In our tests on oxides, the gap in r²SCAN with a U missed measured ones by 0.5 eV on average, and was about as often too wide as too narrow.", "r²SCAN+U can choose the wrong magnetic order, or give one to a crystal that really has none.", "With a U, an order of the d orbitals can distort a crystal far more than it really does."], "caution": "Some of these results are doubtful; see the notes after them.", "structure": {"cell": {"a": 9.965, "b": 9.523, "c": 6.892, "beta": 93.07}, "sites": [["Sr", "2a", 0, 0, 0], ["Sr", "2b", 0, 0.8281, 0.5], ["Sr", "4c", 0.1531, 0.2977, 0.8125], ["Sr", "4c", 0.1815, 0.4617, 0.3575], ["Co", "2a", 0, 0.6371, 0], ["Co", "4c", 0.0984, 0.1423, 0.4008], ["Co", "4c", 0.2036, 0.6414, 0.7998], ["O", "2b", 0, 0.2971, 0.5], ["O", "4c", 0.0408, 0.5372, 0.78], ["O", "4c", 0.077, 0.064, 0.6544], ["O", "4c", 0.0819, 0.7832, 0.8515], ["O", "4c", 0.1231, 0.2301, 0.1557], ["O", "4c", 0.1891, 0.6048, 0.059], ["O", "4c", 0.193, 0.99, 0.2865], ["O", "4c", 0.2218, 0.7085, 0.5404]], "relaxed_in": "r²SCAN+U (U = 2.3 eV on Co)", "starting_structure": "a calculated one from the Materials Project"}, "values": {"electronic_permittivity": 4.8, "refractive_index": 2.19, "principal_refractive_indices": [1.995, 1.995, 2.539], "birefringence": 0.544, "reflectance_below_the_gap": 0.139, "electronic_polarisability_Å3_per_formula_unit": 43.6, "electronic_permittivity_tensor": [[5.68, 0, -1.14], [0, 3.98, 0], [-1.14, 0, 4.75]], "born_charges_e": [{"site": "Sr1", "mean": 2.76, "tensor": [[2.65, 0, 0.44], [0, 2.88, 0], [0.13, 0, 2.74]]}, {"site": "Sr2", "mean": 2.72, "tensor": [[2.56, 0, 0.03], [0, 2.83, 0], [0.71, 0, 2.78]]}, {"site": "Sr3", "mean": 2.72, "tensor": [[2.48, -0.26, 0.45], [0.23, 2.95, -0.23], [0.11, 0.1, 2.72]]}, {"site": "Sr4", "mean": 2.76, "tensor": [[2.52, -0.05, 0.12], [0.13, 2.99, 0.03], [0.29, 0.15, 2.77]]}, {"site": "Co1", "mean": 3.02, "tensor": [[4.57, 0, -1.96], [0, 1.48, 0], [-2.01, 0, 3.02]]}, {"site": "Co2", "mean": 2.28, "tensor": [[3.19, 0, -1.17], [0.02, 1.44, 0.04], [-1.18, -0.04, 2.22]]}, {"site": "Co3", "mean": 3.13, "tensor": [[4.17, -0.09, -1.74], [-0.23, 2.0, -0.15], [-1.65, 0.21, 3.23]]}, {"site": "O1", "mean": -2.14, "tensor": [[-2.26, 0, 0.64], [0, -2.36, 0], [0.61, 0, -1.8]]}, {"site": "O2", "mean": -1.89, "tensor": [[-2.36, -0.27, 0.53], [-0.29, -1.61, -0.74], [0.35, -0.67, -1.71]]}, {"site": "O3", "mean": -2.15, "tensor": [[-2.49, 0.27, 0.23], [0.27, -1.64, 0.39], [0.24, 0.37, -2.31]]}, {"site": "O4", "mean": -1.9, "tensor": [[-1.9, 0.25, 0.73], [0.43, -2.12, 0.2], [0.81, 0.31, -1.66]]}, {"site": "O5", "mean": -2.05, "tensor": [[-2.53, 0.54, 0], [0.31, -1.51, 0.42], [0.28, 0.4, -2.1]]}, {"site": "O6", "mean": -1.94, "tensor": [[-2.46, 0.03, 0.17], [-0.11, -0.93, 0.46], [0.27, 0.35, -2.43]]}, {"site": "O7", "mean": -2.08, "tensor": [[-2.19, -0.46, 0.65], [-0.14, -2.48, -0.01], [0.65, 0.32, -1.57]]}, {"site": "O8", "mean": -2.07, "tensor": [[-2.18, 0.15, 0.44], [0.34, -1.49, 0.49], [0.1, 0.52, -2.53]]}]}, "ground_state": {"method": "r²SCAN+U", "program": "dft", "energy_above_hull_meV_per_atom": 0, "magnetic_order": "ferrimagnetic", "kind_of_order_is_decided_in_this_method": false}, "notes_on_the_results": {"notes": ["Where the gap without exact exchange is narrow or closed, as it is here, HSE06's electronic permittivity can be far off.", "The remaining notes are on the crystal's structure and ground state.", "The crystal's relaxation began in space group R32 with 26 atoms in the primitive cell, and didn't keep that symmetry.", "The magnetic order is undecided, since the lowest states are too close to rank with confidence."]}, "run_times": {"this_property": ["HSE06 single point (26 atoms, 32 k-points, spin-polarised): 30 min on 16 vCPUs (AMD EPYC).", "HSE06 DFPT permittivity and Born charges with their ground state (26 atoms, 32 k-points, spin-polarised): 3.2 h on 32 vCPUs (AMD EPYC).", "Together these used 109 vCPU-hours."]}}